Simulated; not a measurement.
{"formula": "VO(SeO4)", "space_group": "C2/c", "property": "relaxed structure and formation energy", "method": {"name": "r²SCAN", "program": "dft", "known_error": "On oxides and halides in our tests, it missed measured formation enthalpies by 0.07 eV per atom and volumes by 1% on average. Its competing phases and elements may have used any of our builds. Put on one zero, their energies agreed within 0.13 meV per atom in nine of ten, but about one magnetic run in fifty ended in another state."}, "notes": ["A learned potential took the relaxation's first steps, and DFT finished it. No distortion of lower symmetry was looked for, except any that an order of spins or orbitals brings, so the crystal may be unstable against one.", "The hull is built from a list of measured and predicted phases of these elements, in the same method. Most of those were relaxed by a learned potential and then loosely by DFT, which in a few left the potential's cell as it was.", "In our tests the cohesive energies of 22 transition metals missed by 0.4 eV per atom on average, and a compound carries its elements' errors in proportion.", "A label such as O1 counts that element's sites, in the structure's order.", "The formation energy is relative to bcc V, trigonal Se and O₂ molecules.", "Its gap is called direct or indirect in the zone of the magnetic cell, which is twice as large as the crystal's primitive cell and folds its bands.", "r²SCAN can choose the wrong magnetic order, or give one to a crystal that really has none."], "caution": "Some of these results are doubtful; see the notes after them.", "structure": {"cell": {"a": 7.436, "b": 7.559, "c": 7.055, "beta": 118.76}, "sites": [["V", "4a", 0, 0, 0], ["Se", "4e", 0, 0.3802, 0.25], ["O", "4e", 0, 0.9546, 0.25], ["O", "8f", 0.0149, 0.2602, 0.4523], ["O", "8f", 0.1955, 0.4832, 0.8413]], "relaxed_in": "r²SCAN", "before_relaxation": {"source": "a calculated one from the Alexandria database", "space_group": "C2/c", "cell": {"a": 7.534, "b": 7.818, "c": 7.181, "beta": 118.5}, "sites": [["V", "4a", 0, 0, 0], ["Se", "4e", 0, 0.3738, 0.25], ["O", "4e", 0, 0.956, 0.25], ["O", "8f", 0.0079, 0.2569, 0.4503], ["O", "8f", 0.194, 0.4898, 0.8438]]}}, "values": {"formation_energy_eV_per_atom": -1.434, "energy_above_hull_meV_per_atom": 124, "cohesive_energy_eV_per_atom": 4.49, "band_gap_eV": 0.55, "gap_is_direct": true, "least_direct_gap_eV": 0.55, "density_g_per_cm3": 4.01, "volume_Å3_per_atom": 12.42, "magnetic_order": "antiferromagnetic", "kind_of_order_is_decided_in_this_method": true, "net_moment_μB_per_formula_unit": 0.0, "dimensions_of_bonding": 3, "is_polar": false, "nearest_neighbours_Å": {"Se–O": 1.64, "V–O": 1.8}, "neighbours": {"V": "6 O (2 at 1.80, 2 at 1.99 and 2 at 2.01 Å) [VO₆ octahedron, uneven bonds]", "Se": "4 O (2 at 1.64 and 2 at 1.65 Å) [SeO₄ tetrahedron, angles 102 to 113°]", "O1": "2 V at 1.80 Å (158° apart)", "O2": "1 Se at 1.65 Å and 1 V at 2.01 Å (Se–O–V 134°)", "O3": "1 Se at 1.64 Å and 1 V at 1.99 Å (Se–O–V 137°)"}, "shortest_distances_of_other_pairs_Å": {"V–V": 3.53}, "lowest_mixture_of_other_formulas": [{"formula": "V2O3(SeO3)2", "space_group": "P2_1/c", "share_of_atoms": 0.929, "formation_energy_eV_per_atom": -1.676, "structure_is_from": "the Materials Project"}, {"formula": "O2", "space_group": "C2/m", "share_of_atoms": 0.071, "formation_energy_eV_per_atom": -0.028, "structure_is_from": "the Materials Project"}], "energy_above_that_mixture_meV_per_atom": 124}, "notes_on_the_results": {"notes": ["Through its 6 O, V shares corners with 2 V (V–O–V 158°) and 4 Se. Through its 4 O, Se shares corners with 4 V.", "Another structure of this formula, one built by analogy with a form of VSO₅, in space group Pnma, lies 27 meV per atom below the crystal. That structure has a formation energy of −1.461 eV per atom and 12.9 Å³ per atom, and is listed with 28 atoms in its primitive cell. On its own mesh of k-points, that structure's gap is 1.4 eV in r²SCAN (a full calculation may find another magnetic order, and a gap that differs by about 1 eV).", "Without a U, the gap in r²SCAN of a compound with moments on an open d shell can be several times too narrow."]}, "run_times": {"relaxation_and_ground_state": ["The learned potential PET-OMat, first guess at the structure, which DFT may not use (14 atoms): 9 s on 4 vCPUs (Intel Xeon).", "r²SCAN single point, 2 runs (14 atoms): 12 s (128 k-points, light settings) and 17 s (54 k-points, spin-polarised) on 4 vCPUs (AMD EPYC).", "r²SCAN single point, 14 runs (spin-polarised): from 8 s (14 atoms, 128 k-points, light settings) to 19 s (28 atoms, 120 k-points) on 16 vCPUs (AMD EPYC), summing to 2.8 min.", "r²SCAN relaxation (14 atoms, 128 k-points, spin-polarised, 7 steps): 17 s on 16 vCPUs (AMD EPYC).", "r²SCAN single point with band energies, 2 runs (28 atoms, 120 k-points, spin-polarised): 34 s (bands at 17 k-points) and 46 s (bands at 127 k-points) on 16 vCPUs (AMD EPYC).", "Together these used 73 vCPU-minutes."]}}